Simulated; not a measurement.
{"material": "amorphous TeO₂", "defect": "Sb in place of Te", "method": "These results are calculated by density functional theory, in the hybrid HSE06 unless a key names another functional. The film is modelled by 6 periodic cells, with no surface, which were chosen from 8 for a low energy and a wide gap. First the learned potential PET-MAD-S 1.6 quenched them from the melt at about 50 K/ps, with springs to keep hot anions from pairing. r²SCAN then aged each by keeping whichever of over 100 local disturbances lowered it, and r²SCAN+rVV10 relaxed it to zero stress. Plain r²SCAN then relaxed its atoms once more. Each site is a random Te atom of a cell. The film only relaxes about the defect, and isn't melted or annealed with it, so an impurity that was there during growth may be bonded otherwise. Our plane-wave PAW DFT code relaxed each charge at fixed volume and spin, first in r²SCAN (500 eV) from distorted starts and from the neighbouring charges' structures, and then in HSE06 (450 eV) from the best of those, at Γ. Spin–orbit coupling and zero-point motion are left out. Charged cells have Kumagai and Oba's correction, and vertical levels that of Gake et al., both in our own code, with the film's dielectric constants from perturbation theory in r²SCAN, at Γ in one to three of its cells.", "known_error": "In our tests, mostly on vacancies, H and main-group guests in oxides and nitrides, a site's thermodynamic level in HSE06 moved by 0.05 eV in VASP at the same structures (root mean square), by 0.2 in a cell four times as large, and by 0.2 with 60% more starts, which moved a mean of six sites by 0.1. Most hardly moved, and a few by 1 eV or more. Those starts moved HSE06's vertical levels by 0.4 eV, and formation energies in both HSE06 and r²SCAN by 0.2, apart from two sites in Si₃N₄. Where we compared them, HSE06's gaps of such cells lay from about 1.5 eV under measured ones (SiO₂ and AlN) to about 1 over (Nb₂O₅), so whether a level near an edge is in a real film's gap isn't settled.", "check_against_measurements": "In HSE06, eleven vertical levels in amorphous oxides were 0.9 eV from measured absorption, photoemission and detrapping energies (root mean square), which misses our bar of 0.6, though an absorption also has the attraction that these leave out. The error in a change was 1.2 eV, against 2.1 for predicting none. HSE06's thermodynamic levels in two silicate glasses failed against redox potentials in melts: under 80% of pairs were in order, and changes were worse than predicting none. A melt compensates each charge and these cells don't, and the errors follow the defect's charge, by about 1 eV for each unit.", "definitions": "A level is the Fermi level at which two relaxed charges are equal in energy, whatever barrier lies between them. A vertical level keeps the atoms of its first charge, and has no attraction between electron and hole. Each method's edges are its own highest filled and lowest empty levels of the same cell with nothing added. They can be tail states, and they and the film's own traps can lie on the miscoordinated atoms that a fast quench leaves. U is the level at which a charge gains an electron less that at which it loses one. It is given only at sites where every carrier is on or beside the defect, and the spin on the Sb changes in both steps with no bond between anions made or broken, so its mean needn't be the difference of the mean levels. A carrier counts as spread if under about half of it lies in a sphere of 15 atoms' volume. So small a cell can't hold a shallow, hydrogen-like state. A state with no unpaired electron is spin-restricted. Each method has its own state of each charge, which is the lowest that it found, except that one with a spread carrier has to be 0.7 eV lower to count, and one with a carrier trapped elsewhere 0.5 eV. Charges that weren't tried can be lower, as the film itself can trap further carriers. A bond is any contact within 0.45 Å of the covalent radii's sum that no third atom bridges at over 80°. Formation energies have the Fermi level at the method's own valence edge, and exchange atoms with rhombohedral Sb and trigonal Te. They leave out what the glass itself gained, where undoing the defect shows a gain. If the Sb held all the change, its formal valence would be the charge plus 4. An atom's spin or share is that in its Voronoi cell.", "charges_tried": ["+1", "0", "−1"], "site": "2 of 6", "place_angstrom": [5.32, 9.12, 7.94], "bonds_of_the_Te_that_was_there_in_r2scan": "O at 1.86, O at 1.87, O at 2.04, O at 2.11, Te at 3.17 Å", "the_host_cells_atoms_by_number_of_bonds_in_r2scan": {"O": {"1": 3, "2": 61, "3": 4}, "Te": {"3": 4, "4": 23, "5": 7}}, "structure_before_relaxing_made_from_the_r2scan_host": {"lattice_angstrom": [[11.875, -0.274, -0.096], [-0.276, 11.321, -0.369], [-0.094, -0.368, 12.148]], "positions_angstrom": {"O1": [9.17, 8.44, 3.34], "O2": [10.8, 4.76, 4.4], "O3": [7.98, 9.29, 10.76], "O4": [1.72, 1.35, 4.71], "O5": [10.44, 8.82, 9.7], "O6": [8.08, 7.05, 5.63], "O7": [1.74, 7.91, 6.35], "O8": [5.51, 1.97, 8.51], "O9": [10.52, 5.66, -0.03], "O10": [5.07, 6.72, 0.19], "O11": [6.28, 2.93, 11.0], "O12": [9.37, 10.06, 1.0], "O13": [4.17, 10.46, 2.33], "O14": [7.7, 7.61, 0.22], "O15": [1.58, 10.62, 2.7], "O16": [9.9, 0.14, 11.17], "O17": [0.99, 3.22, 6.39], "O18": [2.23, 3.52, 2.5], "O19": [8.88, -0.44, 8.78], "O20": [7.36, 4.9, 0.74], "O21": [0.76, 5.77, 2.8], "O22": [0.25, 9.66, 0.37], "O23": [8.53, 2.53, 0.25], "O24": [11.3, 3.49, 1.81], "O25": [9.16, 2.51, 4.29], "O26": [6.37, 0.88, 1.3], "O27": [0.35, 1.1, 0.58], "O28": [8.55, 2.21, 9.59], "O29": [0.3, 5.45, 7.47], "O30": [3.61, 11.14, 4.86], "O31": [8.28, 4.85, 3.25], "O32": [1.96, 0.86, 10.49], "O33": [6.3, 7.31, 8.41], "O34": [2.4, 10.84, -0.3], "O35": [9.06, -0.07, 3.71], "O36": [6.24, 4.85, 7.01], "O37": [5.52, 9.55, 0.29], "O38": [9.56, 2.47, 6.93], "O39": [11.2, 7.95, 7.11], "O40": [9.17, 9.71, 5.78], "O41": [3.91, 3.78, 5.82], "O42": [6.52, 9.47, 6.56], "O43": [0.54, 4.77, 10.27], "O44": [11.07, 10.39, 7.67], "O45": [6.29, 0.84, 3.87], "O46": [3.74, 2.68, 10.6], "O47": [1.04, 10.4, 5.82], "O48": [3.45, 1.93, 0.84], "O49": [1.85, 7.15, 0.04], "O50": [6.03, 10.06, 9.38], "O51": [10.93, 2.6, 11.46], "O52": [3.94, 6.44, 6.24], "O53": [4.9, 3.08, 2.72], "O54": [6.54, 3.3, 4.79], "O55": [8.67, 6.76, 9.83], "O56": [5.05, 7.75, 4.2], "O57": [4.21, 10.77, 7.48], "O58": [4.13, 5.55, 2.65], "O59": [2.5, 7.72, 3.89], "O60": [6.91, 4.81, 9.49], "O61": [3.84, 7.98, 10.49], "O62": [1.45, 7.14, 9.38], "O63": [10.05, 4.32, 8.85], "O64": [6.67, 6.88, 2.59], "O65": [2.94, 1.52, 7.27], "O66": [0.37, 8.28, 2.51], "O67": [1.61, 5.4, 5.06], "O68": [11.09, 0.78, 5.24], "Te69": [2.08, 4.7, 6.76], "Te70": [0.09, 4.82, 0.13], "Te71": [6.03, 10.66, 1.96], "Te72": [0.67, 7.16, 4.13], "Te73": [8.23, 6.32, 1.64], "Te74": [4.78, 7.26, 2.29], "Te75": [3.58, 8.12, 5.48], "Te76": [1.05, 1.15, 6.46], "Te77": [11.56, 5.77, 9.03], "Te78": [0.85, 9.36, 7.4], "Te79": [3.68, 0.81, 11.28], "Te80": [3.72, 3.85, 1.44], "Te81": [10.1, 9.98, 2.67], "Te82": [9.26, 0.92, 5.47], "Te83": [10.19, 2.45, 8.7], "Te84": [7.76, 8.7, 4.92], "Te85": [10.34, 1.6, 0.57], "Te86": [5.13, 3.48, 9.51], "Te87": [4.66, 0.97, 6.77], "Te88": [5.34, 4.9, 5.34], "Te89": [9.64, 9.16, 7.8], "Te90": [7.59, 5.99, 8.17], "Te91": [9.02, 4.38, 4.88], "Te92": [9.47, 8.36, -1.06], "Te93": [6.72, 2.46, 2.99], "Te94": [8.04, -0.22, 10.44], "Te95": [0.83, -0.55, 11.47], "Te96": [0.47, 3.98, 3.51], "Te97": [8.08, 3.63, 11.23], "Te98": [1.73, 9.13, 1.4], "Te99": [5.81, 7.73, 11.31], "Te100": [2.72, 6.45, 10.64], "Te101": [3.21, 0.54, 3.6], "Sb102": [5.32, 9.12, 7.94]}}, "gap_in_hse06_ev": 3.9, "gap_in_r2scan_ev": 3.06, "levels": [{"charges": "+1/0", "above_valence_edge_in_hse06_ev": 2.39, "below_conduction_edge_in_hse06_ev": 1.51, "above_valence_edge_in_r2scan_ev": 1.86}, {"charges": "0/−1", "above_valence_edge_in_hse06_ev": 0.96, "below_conduction_edge_in_hse06_ev": 2.94, "above_valence_edge_in_r2scan_ev": 0.62}, {"charges": "+1/−1", "above_valence_edge_in_hse06_ev": 1.67, "below_conduction_edge_in_hse06_ev": 2.22, "above_valence_edge_in_r2scan_ev": 1.24}], "vertical_levels": [{"from_charge": "+1", "to_charge": "0", "above_valence_edge_in_hse06_ev": 3.71, "below_conduction_edge_in_hse06_ev": 0.19}, {"from_charge": "0", "to_charge": "+1", "above_valence_edge_in_hse06_ev": 0.54, "below_conduction_edge_in_hse06_ev": 3.35}, {"from_charge": "0", "to_charge": "−1", "above_valence_edge_in_hse06_ev": 2.65, "below_conduction_edge_in_hse06_ev": 1.25}], "u_by_charge_in_hse06_ev": {"0": -1.43}, "states_in_hse06": [{"charge": "+1", "unpaired_electrons": 0, "lowest_of_the_charges_tried_at_fermi_levels": "below 1.67 eV", "formation_energy_in_r2scan_ev": -1.83, "correction_included_in_hse06_ev": 0.05, "bonds_of_the_added_Sb": "O at 1.89, O at 1.94, O at 1.95, O at 1.95, O at 1.97 Å", "unpaired_electrons_tried_in_either_method": [0], "starts": {"HSE06": 1, "r²SCAN": 20}, "largest_force_ev_per_angstrom": 0.018, "relaxed_positions_of_atoms_that_moved_over_0.15_angstrom": {"O1": [9.4, 8.43, 3.04], "O2": [10.72, 5.04, 4.16], "O3": [7.71, 9.34, 11.04], "O4": [1.85, 1.4, 4.79], "O5": [10.23, 9.2, 9.73], "O6": [8.89, 6.87, 5.45], "O7": [1.95, 8.0, 6.52], "O8": [5.35, 1.61, 8.68], "O9": [10.32, 5.51, 0.12], "O10": [4.96, 6.55, 0.18], "O12": [9.51, 10.13, 0.85], "O13": [4.3, 10.7, 2.14], "O14": [7.91, 7.41, 0.04], "O15": [1.73, 10.68, 2.68], "O16": [9.5, 0.17, 11.08], "O17": [1.1, 3.22, 6.72], "O18": [2.33, 3.53, 2.79], "O19": [7.99, -0.73, 8.93], "O21": [0.93, 5.79, 2.85], "O24": [11.46, 3.44, 1.82], "O25": [8.81, 2.48, 4.31], "O26": [6.71, 0.36, 0.72], "O27": [0.17, 0.93, 0.26], "O28": [8.45, 2.36, 9.51], "O29": [0.21, 5.61, 7.46], "O30": [3.76, 11.08, 4.77], "O31": [7.93, 4.97, 3.66], "O32": [1.97, 0.69, 10.43], "O33": [6.0, 7.58, 8.38], "O35": [9.24, -0.09, 3.6], "O37": [5.39, 9.15, 0.51], "O39": [11.38, 8.3, 7.37], "O40": [9.49, 9.57, 5.49], "O41": [3.81, 3.77, 6.17], "O42": [6.88, 9.05, 6.31], "O43": [0.35, 4.92, 10.28], "O44": [10.65, 10.98, 7.69], "O45": [6.57, 0.86, 3.48], "O48": [3.09, 2.0, 0.82], "O50": [5.6, 9.92, 9.8], "O53": [5.04, 2.87, 2.35], "O54": [6.14, 3.03, 4.89], "O55": [8.53, 7.21, 9.59], "O56": [5.2, 7.61, 4.16], "O57": [4.65, 10.43, 7.27], "O58": [4.36, 5.41, 2.68], "O59": [2.65, 7.7, 4.01], "O60": [6.59, 5.22, 9.65], "O61": [3.7, 7.85, 10.54], "O62": [1.28, 7.25, 9.48], "O63": [9.92, 4.45, 8.72], "O64": [6.7, 7.06, 2.34], "O65": [2.94, 1.0, 7.39], "O66": [0.55, 8.31, 2.61], "O68": [11.16, 1.09, 5.1], "Te69": [2.05, 4.8, 6.91], "Te71": [6.16, 10.61, 1.83], "Te75": [3.89, 8.07, 5.47], "Te77": [11.38, 5.87, 8.99], "Te78": [1.18, 9.44, 7.39], "Te79": [3.58, 0.8, 11.4], "Te81": [10.27, 10.05, 2.52], "Te83": [10.08, 2.55, 8.63], "Te84": [8.19, 8.52, 4.73], "Te85": [10.23, 1.5, 0.39], "Te86": [5.03, 3.26, 9.48], "Te87": [4.67, 0.82, 6.79], "Te88": [5.21, 4.79, 5.44], "Te89": [9.77, 9.4, 7.82], "Te90": [7.36, 6.2, 8.31], "Te91": [9.11, 4.92, 5.08], "Te92": [9.32, 8.55, -1.05], "Te93": [6.96, 2.7, 3.22], "Te94": [7.48, -0.2, 10.84], "Te95": [0.9, -0.76, 11.38], "Te99": [5.53, 7.62, 11.24], "Te100": [2.47, 6.38, 10.66], "Sb102": [6.19, 9.5, 8.01]}}, {"charge": "0", "unpaired_electrons": 1, "carriers": "on or beside the defect", "formation_energy_in_r2scan_ev": 0.03, "bonds_of_the_added_Sb": "O at 1.98, O at 2.01, O at 2.03, O at 2.03, O at 2.08 Å", "atoms_with_most_spin": [{"atom": "Sb102", "spin": 0.37}, {"atom": "O50", "spin": 0.12, "from_the_added_atom_angstrom": 2.0, "bonds": "Sb at 2.03, Te at 2.04 Å"}, {"atom": "O57", "spin": 0.12, "from_the_added_atom_angstrom": 2.0, "bonds": "Te at 1.87, Sb at 2.03 Å"}], "other_minima": [{"uncorrected_energy_over_this_in_hse06_ev": 0.11, "unpaired_electrons": 1}], "unpaired_electrons_tried_in_either_method": [1], "starts": {"HSE06": 2, "r²SCAN": 19}, "largest_force_ev_per_angstrom": 0.022, "relaxed_positions_of_atoms_that_moved_over_0.15_angstrom": {"O1": [9.24, 8.6, 2.86], "O2": [10.78, 4.88, 4.18], "O3": [7.67, 9.25, 11.09], "O4": [1.99, 1.41, 4.91], "O5": [10.16, 9.09, 9.69], "O6": [9.1, 6.81, 5.25], "O7": [2.01, 8.02, 6.55], "O9": [10.32, 5.53, 0.23], "O10": [4.92, 6.48, 0.14], "O12": [9.55, 10.48, 0.87], "O13": [4.24, 10.7, 2.03], "O14": [7.89, 7.32, 0.04], "O16": [9.49, 0.09, 11.05], "O17": [1.27, 3.19, 6.89], "O18": [2.35, 3.49, 2.75], "O19": [7.96, -1.14, 8.89], "O20": [7.38, 4.77, 0.84], "O21": [0.95, 5.76, 2.88], "O23": [8.32, 2.4, 0.22], "O24": [11.43, 3.4, 1.9], "O25": [8.99, 2.63, 4.45], "O26": [6.55, 0.26, 0.52], "O27": [0.16, 0.98, 0.27], "O30": [3.87, 11.08, 4.67], "O31": [7.94, 4.92, 3.67], "O32": [1.87, 0.68, 10.39], "O33": [6.03, 7.28, 8.57], "O35": [9.3, 0.14, 3.65], "O36": [6.38, 4.89, 6.81], "O37": [5.35, 9.03, 0.55], "O39": [11.42, 8.28, 7.37], "O40": [9.38, 9.57, 5.43], "O41": [3.82, 3.9, 6.16], "O42": [7.12, 8.36, 6.49], "O43": [0.41, 4.97, 10.34], "O44": [10.51, 10.94, 7.68], "O45": [6.49, 0.93, 3.27], "O46": [3.59, 2.67, 10.48], "O47": [0.86, 10.38, 5.84], "O48": [3.05, 2.03, 0.72], "O50": [5.52, 9.83, 9.76], "O51": [10.73, 2.59, 11.48], "O52": [4.11, 6.51, 6.27], "O53": [5.09, 2.88, 2.03], "O54": [5.98, 3.1, 4.66], "O55": [8.57, 6.99, 9.65], "O57": [5.57, 10.9, 6.78], "O58": [4.35, 5.35, 2.65], "O59": [2.62, 7.71, 4.03], "O61": [3.67, 7.81, 10.54], "O62": [1.27, 7.26, 9.48], "O64": [6.64, 6.98, 2.33], "O65": [3.11, 0.63, 7.46], "O66": [0.53, 8.3, 2.63], "O67": [1.63, 5.4, 5.21], "O68": [11.29, 1.07, 5.21], "Te69": [2.08, 4.85, 6.96], "Te70": [-0.12, 4.69, 0.25], "Te71": [6.1, 10.61, 1.71], "Te74": [4.76, 7.12, 2.16], "Te75": [3.89, 8.17, 5.46], "Te77": [11.38, 5.84, 9.02], "Te78": [1.19, 9.43, 7.43], "Te79": [3.52, 0.84, 11.28], "Te81": [10.23, 10.16, 2.57], "Te82": [9.42, 1.06, 5.45], "Te84": [8.14, 8.37, 4.75], "Te85": [10.14, 1.33, 0.44], "Te89": [9.71, 9.31, 7.77], "Te90": [7.43, 6.07, 8.21], "Te91": [9.13, 4.74, 5.07], "Te92": [9.28, 8.45, -1.08], "Te93": [6.81, 2.77, 3.01], "Te94": [7.4, -0.37, 10.7], "Te95": [0.83, -0.76, 11.41], "Te97": [7.97, 3.49, 11.23], "Te99": [5.49, 7.57, 11.21], "Te100": [2.41, 6.35, 10.68], "Te101": [3.36, 0.59, 3.55], "Sb102": [6.02, 9.25, 7.88]}}, {"charge": "−1", "unpaired_electrons": 0, "carriers": "on or beside the defect", "lowest_of_the_charges_tried_at_fermi_levels": "above 1.67 eV", "formation_energy_in_r2scan_ev": 0.65, "correction_included_in_hse06_ev": 0.03, "bonds_of_the_added_Sb": "O at 1.92, O at 1.97, O at 2.14, O at 2.23, Te at 3.14 Å", "other_minima": [{"uncorrected_energy_over_this_in_hse06_ev": 0.13, "unpaired_electrons": 0}], "unpaired_electrons_tried_in_either_method": [0, 2], "starts": {"HSE06": 2, "r²SCAN": 31}, "largest_force_ev_per_angstrom": 0.017, "relaxed_positions_of_atoms_that_moved_over_0.15_angstrom": {"O1": [9.1, 8.64, 3.15], "O2": [10.71, 4.92, 4.26], "O3": [7.92, 9.31, 10.96], "O4": [1.91, 1.42, 4.82], "O6": [8.72, 6.85, 5.3], "O9": [10.43, 5.59, 0.13], "O10": [5.03, 6.5, 0.0], "O12": [9.51, 10.38, 1.0], "O13": [4.17, 10.6, 2.13], "O14": [7.79, 7.41, 0.13], "O17": [1.39, 3.18, 6.84], "O18": [2.27, 3.51, 2.71], "O19": [8.8, -0.62, 8.77], "O20": [7.41, 4.78, 0.83], "O25": [8.97, 2.69, 4.45], "O26": [6.38, 0.48, 0.71], "O27": [0.32, 1.03, 0.46], "O30": [3.8, 11.16, 4.68], "O31": [8.0, 4.9, 3.49], "O33": [5.86, 7.01, 8.7], "O35": [9.15, 0.14, 3.74], "O36": [6.28, 4.96, 6.78], "O37": [5.46, 9.07, 0.61], "O39": [11.33, 7.91, 7.19], "O41": [3.81, 4.0, 5.92], "O42": [6.99, 8.41, 6.78], "O43": [0.5, 4.88, 10.39], "O45": [6.26, 0.99, 3.47], "O48": [3.12, 2.04, 0.75], "O50": [6.05, 9.89, 9.38], "O52": [4.03, 6.62, 6.13], "O53": [5.05, 3.03, 2.09], "O54": [6.07, 3.27, 4.65], "O55": [8.53, 6.87, 9.75], "O56": [4.98, 7.88, 3.99], "O57": [5.47, 10.87, 6.77], "O60": [6.99, 4.61, 9.29], "O64": [6.56, 6.89, 2.43], "O65": [3.12, 0.86, 7.37], "O67": [1.51, 5.41, 5.17], "O68": [11.19, 1.07, 5.27], "Te69": [2.12, 4.87, 6.87], "Te71": [6.05, 10.7, 1.77], "Te74": [4.69, 7.2, 2.17], "Te75": [3.58, 8.26, 5.35], "Te76": [1.24, 1.11, 6.51], "Te80": [3.55, 3.92, 1.4], "Te81": [10.11, 10.16, 2.71], "Te82": [9.35, 1.12, 5.5], "Te84": [7.94, 8.52, 4.95], "Te85": [10.3, 1.44, 0.48], "Te87": [4.82, 1.03, 6.58], "Te88": [5.21, 5.06, 5.26], "Te90": [7.38, 6.08, 8.18], "Te91": [9.02, 4.7, 5.02], "Te93": [6.75, 2.74, 2.99], "Te94": [7.9, -0.34, 10.39], "Te99": [5.67, 7.63, 11.26], "Te101": [3.31, 0.6, 3.5], "Sb102": [5.41, 8.99, 7.8]}}]}